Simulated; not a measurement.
{"formula": "La9In5S21", "space_group": "R3", "property": "electric field gradients and quadrupole couplings", "method": {"name": "r²SCAN", "program": "dft", "known_error": "In our tests on 74 crystals, 83 quadrupole couplings of various elements lay typically 10% from the measured ones, and within 25% four times in five, though small ones can be far off."}, "notes": ["The gradients are for atoms at rest. Vzz is the tensor's principal value of largest size. A coupling is the size of eQVzz/h, for the isotope's tabulated quadrupole moment Q (Stone, IAEA, INDC(NDS)-0833, 2021). A site's number counts its element's sites in the structure's order.", "Spin–orbit coupling is left out, which can move the gradients at and beside In. In our tests it moved some heavy elements' by next to nothing, and Bi's in Bi₂Se₃ by over half.", "The remaining notes are on the crystal's structure and ground state.", "The gap in r²SCAN is typically 20 to 30% too narrow, by our tests."], "caution": "Some of these results are doubtful; see the notes after them.", "structure": {"cell": {"a": 17.764, "c": 19.069}, "sites": [["La", "9b", 0.0226, 0.196, 0], ["La", "9b", 0.0272, 0.204, 0.3236], ["La", "9b", 0.0314, 0.2035, 0.6584], ["La", "9b", 0.1567, 0.6934, 0.4877], ["La", "9b", 0.1586, 0.6938, 0.8301], ["La", "9b", 0.162, 0.695, 0.1645], ["In", "3a", 0, 0, 0.2174], ["In", "3a", 0, 0, 0.4061], ["In", "3a", 0, 0, 0.714], ["In", "3a", 0, 0, 0.9025], ["In", "9b", -0.0062, 0.6637, 0.3518], ["In", "9b", 0.0007, 0.33, 0.8518], ["S", "9b", 0.0015, 0.3357, 0.392], ["S", "9b", -0.0005, 0.6662, 0.8921], ["S", "9b", 0.0146, 0.1317, 0.4689], ["S", "9b", 0.0141, 0.1236, 0.8034], ["S", "9b", 0.0159, 0.1337, 0.1511], ["S", "9b", 0.0122, 0.5472, 0.4067], ["S", "9b", 0.0206, 0.5505, 0.7444], ["S", "9b", 0.0247, 0.5592, 0.0734], ["S", "9b", 0.1237, 0.109, 0.3071], ["S", "9b", 0.1297, 0.1184, 0.9664], ["S", "9b", 0.1353, 0.1173, 0.6483], ["S", "9b", 0.1311, 0.3455, 0.9108], ["S", "9b", 0.1365, 0.3544, 0.5729], ["S", "9b", 0.1324, 0.3567, 0.2409]], "relaxed_in": "r²SCAN", "starting_structure": "a calculated one from the Materials Project"}, "values": {"sites": {"La1": {"Vzz_1e21_V_per_m2": 8.6, "asymmetry": 0.95, "isotope": "139La", "quadrupole_coupling_size_MHz": 42.8, "highest_NQR_line_MHz": 8.29}, "La2": {"Vzz_1e21_V_per_m2": -7.53, "asymmetry": 0.82, "isotope": "139La", "quadrupole_coupling_size_MHz": 37.5, "highest_NQR_line_MHz": 7.46}, "La3": {"Vzz_1e21_V_per_m2": 10.2, "asymmetry": 0.69, "isotope": "139La", "quadrupole_coupling_size_MHz": 50.8, "highest_NQR_line_MHz": 10.3}, "La4": {"Vzz_1e21_V_per_m2": -7.27, "asymmetry": 0.76, "isotope": "139La", "quadrupole_coupling_size_MHz": 36.2, "highest_NQR_line_MHz": 7.28}, "La5": {"Vzz_1e21_V_per_m2": 9.54, "asymmetry": 0.86, "isotope": "139La", "quadrupole_coupling_size_MHz": 47.5, "highest_NQR_line_MHz": 9.37}, "La6": {"Vzz_1e21_V_per_m2": 9.77, "asymmetry": 0.79, "isotope": "139La", "quadrupole_coupling_size_MHz": 48.7, "highest_NQR_line_MHz": 9.73}, "In1": {"Vzz_1e21_V_per_m2": 2.23, "asymmetry": 0.0, "Vzz_axis": "along c", "isotope": "115In", "quadrupole_coupling_size_MHz": 41.6, "highest_NQR_line_MHz": 6.93}, "In2": {"Vzz_1e21_V_per_m2": 6.8, "asymmetry": 0.0, "Vzz_axis": "along c", "isotope": "115In", "quadrupole_coupling_size_MHz": 127, "highest_NQR_line_MHz": 21.2}, "In3": {"Vzz_1e21_V_per_m2": 2.27, "asymmetry": 0.0, "Vzz_axis": "along c", "isotope": "115In", "quadrupole_coupling_size_MHz": 42.5, "highest_NQR_line_MHz": 7.08}, "In4": {"Vzz_1e21_V_per_m2": 6.48, "asymmetry": 0.0, "Vzz_axis": "along c", "isotope": "115In", "quadrupole_coupling_size_MHz": 121, "highest_NQR_line_MHz": 20.2}, "In5": {"Vzz_1e21_V_per_m2": -3.54, "asymmetry": 0.3, "Vzz_axis": "at 17° to its shortest bond (to S)", "isotope": "115In", "quadrupole_coupling_size_MHz": 66.1, "highest_NQR_line_MHz": 10.9}, "In6": {"Vzz_1e21_V_per_m2": -3.19, "asymmetry": 0.65, "Vzz_axis": "towards a neighbouring S", "isotope": "115In", "quadrupole_coupling_size_MHz": 59.6, "highest_NQR_line_MHz": 9.58}, "S1": {"Vzz_1e21_V_per_m2": 8.43, "asymmetry": 0.04, "isotope": "33S", "quadrupole_coupling_size_MHz": 14.1, "highest_NQR_line_MHz": 7.07}, "S2": {"Vzz_1e21_V_per_m2": 8.4, "asymmetry": 0.02, "isotope": "33S", "quadrupole_coupling_size_MHz": 14.1, "highest_NQR_line_MHz": 7.05}, "S3": {"Vzz_1e21_V_per_m2": 7.46, "asymmetry": 0.27, "isotope": "33S", "quadrupole_coupling_size_MHz": 12.5, "highest_NQR_line_MHz": 6.34}, "S4": {"Vzz_1e21_V_per_m2": -4.29, "asymmetry": 0.58, "isotope": "33S", "quadrupole_coupling_size_MHz": 7.2, "highest_NQR_line_MHz": 3.8}, "S5": {"Vzz_1e21_V_per_m2": 6.56, "asymmetry": 0.09, "isotope": "33S", "quadrupole_coupling_size_MHz": 11.0, "highest_NQR_line_MHz": 5.51}, "S6": {"Vzz_1e21_V_per_m2": 7.29, "asymmetry": 0.16, "isotope": "33S", "quadrupole_coupling_size_MHz": 12.2, "highest_NQR_line_MHz": 6.14}, "S7": {"Vzz_1e21_V_per_m2": 7.1, "asymmetry": 0.18, "isotope": "33S", "quadrupole_coupling_size_MHz": 11.9, "highest_NQR_line_MHz": 5.99}, "S8": {"Vzz_1e21_V_per_m2": 7.61, "asymmetry": 0.09, "isotope": "33S", "quadrupole_coupling_size_MHz": 12.8, "highest_NQR_line_MHz": 6.4}, "S9": {"Vzz_1e21_V_per_m2": -4.26, "asymmetry": 0.63, "isotope": "33S", "quadrupole_coupling_size_MHz": 7.15, "highest_NQR_line_MHz": 3.8}, "S10": {"Vzz_1e21_V_per_m2": 7.38, "asymmetry": 0.21, "isotope": "33S", "quadrupole_coupling_size_MHz": 12.4, "highest_NQR_line_MHz": 6.24}, "S11": {"Vzz_1e21_V_per_m2": 6.53, "asymmetry": 0.07, "isotope": "33S", "quadrupole_coupling_size_MHz": 11.0, "highest_NQR_line_MHz": 5.48}, "S12": {"Vzz_1e21_V_per_m2": 7.67, "asymmetry": 0.11, "isotope": "33S", "quadrupole_coupling_size_MHz": 12.9, "highest_NQR_line_MHz": 6.45}, "S13": {"Vzz_1e21_V_per_m2": 6.79, "asymmetry": 0.05, "isotope": "33S", "quadrupole_coupling_size_MHz": 11.4, "highest_NQR_line_MHz": 5.7}, "S14": {"Vzz_1e21_V_per_m2": 7.49, "asymmetry": 0.12, "isotope": "33S", "quadrupole_coupling_size_MHz": 12.6, "highest_NQR_line_MHz": 6.3}}}, "ground_state": {"method": "r²SCAN", "program": "dft", "energy_above_hull_meV_per_atom": 4, "magnetic_order": "none"}, "notes_on_the_results": {"notes": ["By Löwdin's projections, In2's p orbital along the axis of Vzz holds 0.50 electrons, and the two across it 0.56 each on average; In4's p orbital along the axis of Vzz holds 0.51 electrons, and the two across it 0.56 each on average; In5's p orbital along the axis of Vzz holds 0.55 electrons, and the two across it 0.53 each on average. These counts move charge from anions to cations, so they compare only between sites with like neighbours, and to about 0.03 electron. In our tests an imbalance of under 0.2 electron followed the gradient poorly.", "Where the asymmetry is near 1, Vzz's sign and axis say little."]}, "run_times": {"this_property": ["r²SCAN single point with electric field gradients (70 atoms, 3×3×3 k-mesh): 44 s on 16 vCPUs (AMD EPYC).", "r²SCAN single point (70 atoms, 3×3×3 k-mesh): 83 s on 16 vCPUs (AMD EPYC).", "Together these used 34 vCPU-minutes."]}}